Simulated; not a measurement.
{"formula": "ZnAlF5", "space_group": "Immm", "property": "electric field gradients and quadrupole couplings", "method": {"name": "r²SCAN", "program": "dft", "known_error": "In our tests on 74 crystals, 83 quadrupole couplings of various elements lay typically 10% from the measured ones, and within 25% four times in five, though small ones can be far off."}, "notes": ["The gradients are for atoms at rest. Vzz is the tensor's principal value of largest size. A coupling is the size of eQVzz/h, for the isotope's tabulated quadrupole moment Q (Stone, IAEA, INDC(NDS)-0833, 2021). A site's number counts its element's sites in the structure's order.", "The remaining notes are on the crystal's structure and ground state.", "The gap of a halide in r²SCAN is typically 25 to 35% too narrow, by our tests."], "values": {"sites": {"Zn": {"Vzz_1e21_V_per_m2": -8.17, "asymmetry": 0.76, "isotope": "67Zn", "quadrupole_coupling_size_MHz": 24.1, "highest_NQR_line_MHz": 6.63}, "Al": {"Vzz_1e21_V_per_m2": 0.33, "asymmetry": 0.68, "Vzz_axis": "along a (towards a neighbouring F)", "isotope": "27Al", "quadrupole_coupling_size_MHz": 1.15, "highest_NQR_line_MHz": 0.322}, "F1": {"Vzz_1e21_V_per_m2": 11.4, "asymmetry": 0.23}, "F2": {"Vzz_1e21_V_per_m2": -8.35, "asymmetry": 0.35}, "F3": {"Vzz_1e21_V_per_m2": 13.3, "asymmetry": 0.06}}}, "structure": {"cell": {"a": 3.538, "b": 6.165, "c": 7.375}, "sites": [["Zn", "2a", 0, 0, 0], ["Al", "2c", 0.5, 0.5, 0], ["F", "2d", 0.5, 0, 0.5], ["F", "4h", 0, 0.2946, 0.5], ["F", "4i", 0, 0, 0.2572]], "relaxed_in": "r²SCAN", "starting_structure": "a calculated one, made by putting other elements into a structure from the Materials Project or the Crystallography Open Database and relaxing it with the learned potential PET-OMat"}, "ground_state": {"method": "r²SCAN", "program": "dft", "energy_above_hull_meV_per_atom": 43, "magnetic_order": "none"}, "notes_on_the_results": {"notes": ["By Löwdin's projections, Al's p orbital along the axis of Vzz holds 0.36 electrons, and the two across it 0.36 each on average. These counts move charge from anions to cations, so they compare only between sites with like neighbours, and to about 0.03 electron. In our tests an imbalance of under 0.2 electron followed the gradient poorly."]}, "run_times": {"this_property": ["r²SCAN single point with electric field gradients (7 atoms, 540 k-points): 8 s on 4 vCPUs (AMD EPYC).", "r²SCAN single point (7 atoms, 540 k-points): 9 s on 4 vCPUs (AMD EPYC).", "Together these used 68 vCPU-seconds."]}}